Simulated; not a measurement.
{"formula": "LuPS4", "space_group": "P-1", "property": "effective masses", "method": {"name": "r²SCAN+rVV10 without spin–orbit coupling or phonons, as the bare bands' conductivity masses, averaged over each edge's carriers at 300 K", "program": "The DFT code and BoltzTraP2 26.3.1", "known_error": "In our tests against HSE06 with spin–orbit coupling, r²SCAN's mean masses were 8% off for the electrons of 12 semiconductors and 13% off for the holes of nine, which were mostly too light."}, "notes": ["A carrier's mass is the harmonic mean over directions.", "The distance to the next band is the least at one k-point, among the states within 0.1 eV of the edge.", "Coordinates of k are in the reciprocal axes of the conventional cell.", "The remaining notes are on the crystal's structure and ground state.", "The gap in r²SCAN+rVV10 is typically 20 to 30% too narrow, by our tests."], "values": {"electron_mass_mₑ": 0.88, "electron_masses_by_direction_mₑ": {"at 19° from [110]": 0.59, "at 20° from [1−10]": 0.72, "at 18° from c": 3.1}, "electron_mass_within_layers_mₑ": 0.68, "electron_density_of_states_mass_mₑ": 1.5, "effective_density_of_conduction_states_at_300_K_per_cm3": 4.8e+19, "conduction_bottom_at": "near k = (0.08, 0.02, 0.26)", "distance_to_the_next_conduction_band_eV": 0.59, "hole_mass_mₑ": 1.7, "hole_masses_by_direction_mₑ": {"at 13° from the normal to the ac plane": 1.3, "at 9° from the normal to the ab plane": 1.6, "at 11° from a": 2.5}, "hole_mass_within_layers_mₑ": 1.7, "hole_density_of_states_mass_mₑ": 2.4, "effective_density_of_valence_states_at_300_K_per_cm3": 9.5e+19, "valence_top_at": "near k = (−0.37, 0.07, 0.16)", "distance_to_the_next_valence_band_eV": 0.07}, "structure": {"cell": {"a": 6.314, "b": 6.496, "c": 6.778, "alpha": 86.25, "beta": 87.92, "gamma": 82.99}, "sites": [["Lu", "2i", 0.2069, 0.2049, 0.0643], ["P", "2i", 0.306, 0.7613, 0.8012], ["S", "2i", 0.0902, 0.0207, 0.7409], ["S", "2i", 0.1173, 0.5286, 0.7718], ["S", "2i", 0.3893, 0.7748, 0.0915], ["S", "2i", 0.4323, 0.2596, 0.3752]], "relaxed_in": "r²SCAN+rVV10", "starting_structure": "a calculated one from the Alexandria database"}, "ground_state": {"method": "r²SCAN+rVV10", "program": "dft", "energy_above_hull_meV_per_atom": 0, "magnetic_order": "none"}, "run_times": {"this_property": ["r²SCAN+rVV10 single point with band energies, 5 runs (12 atoms, 36 k-points): from 8 s to 17 s (both of those: bands at 320 k-points) on 16 vCPUs, summing to 59 s.", "r²SCAN+rVV10 single point with band energies (12 atoms, 36 k-points, bands at 2 k-points): 10 s on 4 vCPUs (Intel Xeon).", "BoltzTraP2, band interpolation and Boltzmann transport (12 atoms, 5 bands, 586 irreducible k-points): 12 s on 4 vCPUs (Intel Xeon).", "Together these used 17 vCPU-minutes."]}}